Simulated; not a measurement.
{"material": "amorphous Al₆₆Ca₂₀Si₁₄ oxynitride with 17% N", "family": "silicate glasses and oxynitrides", "design": {"base": "Al", "second": "Si", "second_percent": 14, "third": "Ca", "third_percent": 20, "fourth": null, "fourth_percent": 0, "nitrogen": 17}, "nominal_atomic_percent": {"Al": 28.03, "Ca": 8.49, "N": 9.78, "O": 47.75, "Si": 5.95}, "method": "The learned potential PET-MAD-S 1.6 cooled 6 melts of about 100 atoms (starting temperature 3500 to 3900 K) at 77 to 87 K/ps, with its pressure corrected to DFT's, to 45% of their starting temperature, and then to 300 K in a few ps. r²SCAN+rVV10 then relaxed each glass's atoms and volume at 0 K. Springs kept the hot anions from pairing. So fast a quench leaves more disorder than a real glass has, and the composition may really crystallise or unmix. VASP then calculated the cells in r²SCAN+rVV10 at one k-point, without spin. A cell counts as relaxed if no force is over 0.15 eV/Å. A learned potential proposes how the ions follow a strain or a field, and directions in which it slides are pinned. That can leave one cell's modulus a fifth too high. The moduli are Voigt's averages, an upper bound. Neighbours are counted within 1.32 times the cation's usual distance to its three nearest anions, and their means are over the cations. The mean bond length averages each kind of bond's median. The formation energy is from the elements' crystals and molecules, whose runs had their own cutoff and k-meshes, with no correction. The electrons' responses are plain r²SCAN's. The spectrum is of independent electrons on a finer mesh, with the empty bands raised by HSE06's shift. Tauc's line is fitted where α is 30,000 to 200,000 per cm, and no gap is given where it ends well below the cells' lowest transitions. The index is at 633 nm, from ε∞ in a finite field, with that spectrum's dispersion.", "check_against_measurements": {"summary": "Against measurements on dense films and bulk glasses of oxides and oxynitrides, this method's mean error, and its root-mean-square error in a change, were: density 1% low and 5% (45 cases); Young's modulus 18% low and 21% (29 cases); index 1% high and 3% (34 cases); dielectric constant κ 3% low and 37% (76 cases); Tauc gap 13% low and 23% (31 cases, and 1 with no value). Over amorphous materials of all sorts, they were 1% high and 2% for 50 bond lengths, and 1% high and 13% for 53 coordination numbers. No formation energy or thermal conductivity was compared.", "properties": {"density": {"bar": "met", "least_change_taken_as_resolved": "12%"}, "Young's modulus": {"bar": "missed, with an error in a change of 21% (23% among films), against a bar of 11% and 64% for predicting no change", "least_change_taken_as_resolved": "26%"}, "refractive index": {"bar": "missed, with an error in a change of 4.1% among films, against a bar of 3.5% and 19% for predicting no change", "least_change_taken_as_resolved": "7%"}, "dielectric constant κ": {"bar": "missed, with an error in a change of 37% (45% among films), against a bar of 15% and 90% for predicting no change", "least_change_taken_as_resolved": "57%"}, "Tauc gap": {"bar": "missed, with an error in a change of 23%, against a bar of 9% and 39% for predicting no change", "least_change_taken_as_resolved": "26%"}, "mean bond length": {"bar": "missed, with an error in a change of 2.7% among films, against a bar of 2% and 22% for predicting no change", "least_change_taken_as_resolved": "4%"}, "mean coordination number": {"bar": "missed, with an error in a change of 13% (15% among films), against a bar of 10% and 69% for predicting no change", "least_change_taken_as_resolved": "17%"}}}, "density_g_per_cm3": {"mean": 2.969, "standard_error": 0.026, "cells": 6}, "youngs_modulus_gpa": {"mean": 131.631, "standard_error": 4.69, "cells": 6}, "refractive_index": {"mean": 1.734, "standard_error": 0.006, "cells": 4}, "static_dielectric_constant": {"mean": 9.068, "standard_error": 0.363, "cells": 4}, "tauc_gap_ev": {"mean": 5.03, "standard_error": 0.057, "cells": 4}, "mean_coordination": {"mean": 4.602, "standard_error": 0.039, "cells": 6}, "mean_bond_length_angstrom": {"mean": 1.956, "standard_error": 0.004, "cells": 6}, "formation_energy_ev_per_atom": {"mean": -2.874, "standard_error": 0.006, "cells": 6}, "reuss_lower_bound_on_youngs_modulus_gpa": 125.341, "neighbours": {"Al": {"N": {"number": 0.874, "median_distance_angstrom": 1.857}, "O": {"number": 3.329, "median_distance_angstrom": 1.788}}, "Ca": {"N": {"number": 0.686, "median_distance_angstrom": 2.557}, "O": {"number": 5.608, "median_distance_angstrom": 2.409}}, "N": {"Al": {"number": 2.475, "median_distance_angstrom": 1.857}, "Ca": {"number": 0.593, "median_distance_angstrom": 2.557}, "Si": {"number": 0.729, "median_distance_angstrom": 1.709}}, "O": {"Al": {"number": 1.951, "median_distance_angstrom": 1.788}, "Ca": {"number": 1.004, "median_distance_angstrom": 2.409}, "Si": {"number": 0.361, "median_distance_angstrom": 1.644}}, "Si": {"N": {"number": 1.194, "median_distance_angstrom": 1.709}, "O": {"number": 2.861, "median_distance_angstrom": 1.644}}}, "spectrum": {"note": "Near and below the gap it includes the defect states that so fast a quench leaves.", "photon_energy_ev": [4.0, 4.5, 5.0, 5.5, 6.0, 6.5, 7.0, 7.5, 8.0], "epsilon_2": [0.007, 0.014, 0.042, 0.098, 0.256, 0.485, 0.809, 1.148, 1.529]}, "notes_on_the_results": {"remarks": ["HSE06's highest filled and lowest empty levels at Γ, which may be a defect's, lie 3.76, 4.44, 4.73, 4.26 eV apart in the cells. It puts the six levels on each side of the gap 1.01 eV further apart, on average, than r²SCAN does.", "Tauc's line is fitted to the cells' mean r²SCAN spectrum of independent electrons, raised by that much, where α is 30,000 to 200,000 cm⁻¹. α first reaches 10,000 cm⁻¹ at 5.20 eV and 100,000 cm⁻¹ at 6.70 eV.", "The cells' own indices are 1.748, 1.725, 1.740, 1.721, and those cells' mean density is 2.961 g/cm³."]}, "run_times": ["melt and quench on the learned potential PET-MAD-S 1.6 (with VASP's single points, to correct its pressure), 6 runs (97 to 101 atoms): 5,761 to 8,558 s each on 4 vCPUs (AMD EPYC).", "r²SCAN+rVV10 relaxation in VASP, 6 runs (97 to 101 atoms): 325 to 414 s each on 16 vCPUs (AMD EPYC).", "r²SCAN response to a field in VASP, 4 runs (97 to 101 atoms): 687 to 1,622 s each on 16 vCPUs (AMD EPYC, Intel Xeon).", "r²SCAN+rVV10 force constants in VASP, 4 runs (97 to 101 atoms): 472 to 780 s each on 16 vCPUs (AMD EPYC, Intel Xeon).", "r²SCAN+rVV10 elastic constants in VASP, 6 runs (97 to 101 atoms): 650 to 939 s each on 16 vCPUs (AMD EPYC, Intel Xeon).", "HSE06 levels in VASP, 4 runs (97 to 101 atoms): 129 to 387 s each on 16 vCPUs (AMD EPYC, Intel Xeon).", "r²SCAN optical spectrum in VASP, 4 runs (97 to 101 atoms): 566 to 688 s each on 16 vCPUs (AMD EPYC, Intel Xeon)."]}